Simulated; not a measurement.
{"formula": "Ga2TeS2", "space_group": "Cc", "property": "point defect", "of": {"defect": "F on Te's site"}, "method": {"name": "DD-RSH-CAM supercell at one k-point, with the atoms held where r²SCAN+rVV10 left them after a search in PBEsol, and corrected for its size", "program": "VASP 6.6.1, with our DFT code for the band gap and the permittivities, and pydefect 0.10.1 for the correction", "known_error": "Seventeen donors' levels were 0.19 eV from measured ones on average, but the six deeper than 0.1 eV were 0.4 off and the worst 1.7."}, "notes": ["Charges from +1 to −1 were calculated, in a supercell of 50 atoms whose images lie 10.5 Å apart. There, at one mean-value k-point, away from Γ, VASP relaxed eleven defect structures with PBEsol, and then, with r²SCAN+rVV10, the best at each charge that the defect held. A relaxation stops, often at its first step in the second functional, once it is predicted to gain under 4 meV more in the first or 8 meV in the second, and that gain is counted. One that runs out of steps may have up to 50 meV left. The size correction (after Kumagai and Oba) uses a static permittivity of 9.4 to 14.1 by axis.", "VASP then ran DD-RSH-CAM on four of the defect's structures and on the perfect cell, with the atoms held. Those are the states that were stable in r²SCAN or might become so, and the hybrid hasn't tested any other charge. The valence-band top is the perfect cell's highest level, moved by r²SCAN's step from its k-point to the true top, and the gap of 2.9 eV is DD-RSH-CAM's by our DFT code. These values leave out spin–orbit coupling, which narrows the ground state's gap by 0.11 eV. DD-RSH-CAM's share of exact exchange falls from 100% at short range to 15% at long range, which is the inverse of the crystal's electronic permittivity, and is half way between at 0.4 Å.", "Only the nearest neighbours are listed, so longer bonds may be left out.", "The remaining notes are on the crystal's structure and ground state.", "The gap in r²SCAN+rVV10 is typically 20 to 30% too narrow, by our tests.", "With spin–orbit coupling a gap in r²SCAN+rVV10 is usually too narrow, so it needn't be nearer the real one than the gap without."], "caution": "Some of these results are doubtful; see the notes after them.", "structure": {"cell": {"a": 11.956, "b": 6.483, "c": 7.385, "beta": 119.77}, "sites": [["Ga", "4a", 0, 0.0707, 0], ["Ga", "4a", 0.1481, 0.4065, 0.4809], ["Te", "4a", 0.3529, 0.3598, 0.0979], ["S", "4a", 0.0313, 0.4126, 0.1149], ["S", "4a", 0.1877, 0.0886, 0.6061]], "relaxed_in": "r²SCAN+rVV10", "starting_structure": "a calculated one from the Open Quantum Materials Database"}, "values": {"host_band_gap_eV": 2.9, "stable_charges": [1, -1], "transition_levels": [{"charges": "+1/-1", "above_valence_band_eV": 1.73, "below_conduction_band_eV": 1.18}]}, "ground_state": {"method": "r²SCAN+rVV10", "program": "our DFT code", "energy_above_hull_meV_per_atom": 58, "magnetic_order": "none"}, "notes_on_the_results": {"notes": ["As the Fermi level rises through the gap, the defect's charge goes from +1 to −1. (+1/−1) lies 1.73 eV above the valence-band top and 1.18 eV below the conduction-band bottom. It takes more than one electron at once (negative U), and there the charge 0 lies 0.58 eV higher.", "Counting from the valence-band top, the study from r²SCAN+rVV10's energies, in HSE06's gap of 2.5 eV, has (+1/−1) at 1.34 eV. That puts (+1/−1) 1.19 eV below HSE06's conduction-band bottom.", "At a charge of +1, it has 2 Ga at 1.98 Å, where Te had 3 Ga at 2.60 to 2.63 Å (of which 1 Ga is now 4.13 Å away), and lies 1.1 Å off the site, and one Ga atom has moved 1.1 Å away from the defect's site. At a charge of −1, it has 2 Ga at 1.83 to 2.64 Å, where Te had 3 Ga at 2.60 to 2.63 Å (of which 1 Ga is now 2.96 Å away), and lies 1.1 Å off the site, and one Ga atom has moved 0.8 Å towards the defect's site.", "At a charge of −1, DD-RSH-CAM leaves a force of 0.9 eV/Å, net of any in the perfect cell, on an atom, so that state might gain up to some tenths of an eV by relaxing.", "The remaining notes are on the crystal's structure and ground state.", "The crystal lies 58 meV per atom above another structure of this formula, one from the Materials Project in space group I4_1md."]}, "run_times": {"this_property": ["Our DFT code, r²SCAN DFPT permittivity and Born charges with their ground state (10 atoms, 60 k-points, further k-points of its own for the field's response): 39 s on 16 vCPUs (Intel Xeon).", "Our DFT code, RPA@r²SCAN dielectric matrix at one q-point with its ground state (10 atoms, 4 k-points, 1,036 empty bands, 150 eV screening cutoff): 31 s on 16 vCPUs (Intel Xeon).", "Our DFT code, DD-RSH-CAM single point (10 atoms, 36 k-points): 64 s on 16 vCPUs (Intel Xeon).", "Our DFT code, DD-RSH-CAM's screened stand-in single point with band energies (10 atoms, 36 k-points, bands at 1 k-point): 43 s on 16 vCPUs (AMD EPYC).", "Our DFT code, r²SCAN single point, 2 runs (10 atoms): 8 s (36 k-points) and 23 s (180 k-points) on 4 vCPUs (AMD EPYC).", "Our DFT code, r²SCAN single point with band energies (10 atoms, 36 k-points, bands at 90 k-points): 10 s on 16 vCPUs (AMD EPYC).", "Our DFT code, r²SCAN single point with band energies, 3 runs (10 atoms): from 8 s (36 k-points, bands at 5 k-points) to 23 s (100 k-points, bands at 4 k-points) on 4 vCPUs, summing to 42 s.", "Our DFT code, HSE06 single point with band energies (10 atoms, 36 k-points, bands at 1 k-point): 84 s on 16 vCPUs (Intel Xeon).", "Our DFT code, r²SCAN DFPT Γ-point phonons, permittivity and Born charges with their ground state (10 atoms, 60 k-points, further k-points of its own for the field's response): 44 s on 16 vCPUs (AMD EPYC).", "pydefect, finite-size charge corrections, 18 runs: 2 to 4 s each on 4 vCPUs, summing to 48 s.", "Its runs, timed or not, include those on the perfect crystal, and the semilocal search for the defect's structures."]}}